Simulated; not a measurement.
{"formula": "Zr2Fe", "space_group": "I4/mcm", "property": "core-level shift in X-ray photoemission", "of": {"line": "Zr 3d", "reference": "zirconium, in space group 194"}, "method": {"name": "r²SCAN without spin–orbit coupling, with a core electron lifted to the Fermi level on one atom in a supercell of 24 atoms, and the valence electrons relaxed (ΔSCF). Our own script subtracts the reference crystal's result", "program": "VASP 6.6.1", "known_error": "Our only tests on magnets were ten lines of Fe, Co, Ni, NiO, Co₃Sn₂S₂, CuBi₂O₄ and VN (to which r²SCAN gives moments), of which divalent Cu's lay 1.5 eV below the measured one, and the others from 0.7 below to 0.4 above, while in ionic oxides without moments most lines were about 1 eV too high."}, "notes": ["A positive shift is a higher binding energy than the reference's. The initial-state part is from the level's depth in the ground state, and the screening part is positive where the hole is screened less well than in the reference. Satellites, vibrations and surfaces are left out.", "The level's depth is from the crystal's own cell, and the screening part from two runs of the supercell with the same settings, with the hole and without. There the hole's atom is a species of its own, and the others may have softer PAW files.", "The reference was calculated at its measured structure.", "The remaining notes are on the crystal's structure and ground state.", "r²SCAN puts the magnetic metals Cr, Fe and Co too low in energy beside many of their compounds, so one that has been made can seem unstable, most of all where that element is among its competing phases.", "r²SCAN can give a metal moments that are too large, or that the real one lacks, and can choose the wrong order."], "caution": "The crystal's structure or ground state is in some doubt; see the notes after the results.", "values": {"binding_energy_from_the_fermi_level_eV": 178.4, "binding_energy_shift_eV": -0.4, "initial_state_part_eV": -0.4, "screening_part_eV": 0.0, "counted_from": "the Fermi level", "reference_counted_from": "the Fermi level"}, "structure": {"cell": {"a": 6.626, "c": 5.197}, "sites": [["Zr", "8h", 0.1642, 0.6642, 0], ["Fe", "4a", 0, 0, 0.25]], "relaxed_in": "r²SCAN", "starting_structure": "a measured one from the Crystallography Open Database"}, "ground_state": {"method": "r²SCAN", "program": "our DFT code", "energy_above_hull_meV_per_atom": 112, "magnetic_order": "ferromagnetic"}, "notes_on_the_results": {"notes": ["The spins were started in the crystal's ferromagnetic order. The reference, zirconium, is calculated with no moments allowed, so any shift includes what the moments themselves do.", "The remaining notes are on the crystal's structure and ground state.", "Its cell's c ends 7% shorter than in the measured structure from which it began, which is beyond the usual error."]}, "run_times": {"this_property": ["VASP, r²SCAN ground state with its core levels, 2 runs: 45 s (2 atoms, 5,733 k-points) and 5.1 min (6 atoms, 768 k-points, spin-polarised) on 16 vCPUs (AMD EPYC).", "VASP, r²SCAN ΔSCF core-level binding energy from a ground state and a core-hole run, 2 runs: 9.2 min (36 atoms, 48 k-points) and 22 min (24 atoms, 75 k-points, spin-polarised) on 16 vCPUs (AMD EPYC).", "Together these used 9.8 vCPU-hours.", "Its runs, timed or not, include those on its reference."]}}